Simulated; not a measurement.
{"formula": "Ce2GeAt2", "space_group": "P-3m1", "property": "refractive index and optical absorption", "method": {"name": "r²SCAN+rVV10 by independent particles, moved to HSE06's gap, without excitons, local fields, phonons or spin–orbit coupling", "program": "dft", "known_error": "We have no test on magnets, and in our tests on 54 other crystals with direct gaps over 1.2 eV, it missed the refractive index measured below the gap by 3% on average."}, "notes": ["Spin–orbit coupling, which is left out, splits a partly filled f shell, and may change the gap and this spectrum markedly.", "The onsets share the error of HSE06's gap. We have no test on such magnets, and in our tests on 44 magnetic insulators of 3d metals HSE06 missed the measured gap by 0.7 eV on average.", "The remaining notes are on the crystal's structure and ground state.", "Nearly all the compounds of At from which the hull is built are copies of like elements' compounds, so a missing competing phase is likelier than usual.", "r²SCAN leaves the 4f electron of trivalent Ce at the Fermi level, which can make an insulator a metal. A partly filled 4f shell has several states in r²SCAN, and a calculation can end in one that is up to 0.1 eV per atom above the lowest. Spin–orbit coupling, left out unless a result names it, is strong in At. In our r²SCAN tests it raised four astatides' formation energies by 0.2 eV per At atom, lowered KAtF₄'s by as much, and narrowed the astatides' gaps by up to 0.9 eV.", "Beside the open 4f shell of trivalent Ce, Eu or Yb, the gap in r²SCAN+rVV10 usually opens at the 4f levels, and was 4 to 8 times too narrow in our tests on five oxides.", "r²SCAN+rVV10 can choose the wrong magnetic order, or give one to a crystal that really has none."], "caution": "Some of these results are doubtful; see the notes after them.", "structure": {"cell": {"a": 4.435, "c": 11.096}, "sites": [["Ce", "2d", "1/3", "2/3", 0.1481], ["Ge", "1a", 0, 0, 0], ["At", "2d", "1/3", "2/3", 0.6565]], "relaxed_in": "r²SCAN+rVV10", "starting_structure": "a guess, made by putting other elements into another crystal's structure, with its cell estimated from like compounds, by learned potentials and a fit to DFT's volumes"}, "values": {"refractive_index_at_long_wavelengths": 3.18, "electronic_permittivity": 10.1, "refractive_index_at_589_nm": 3.1, "refractive_index_at_589_nm_by_polarisation": {"across c": 2.88, "along c": 3.59}, "birefringence_at_long_wavelengths": 0.491, "birefringence_at_589_nm": 0.756, "abbe_number": null, "onset_of_direct_absorption_at_1_per_μm_eV": 0.74, "onset_above_band_gap_eV": 0.07, "onset_of_direct_absorption_at_10_per_μm_eV": 1.25, "direct_absorption_at_589_nm_per_μm": 22, "efficiency_of_an_ideal_solar_cell_0.5_μm_thick_by_direct_absorption_percent": 20.9}, "ground_state": {"method": "r²SCAN+rVV10", "program": "dft", "energy_above_hull_meV_per_atom": 0, "magnetic_order": "antiferromagnetic", "kind_of_order_is_decided_in_this_method": false}, "notes_on_the_results": {"notes": ["Every transition is moved up by 0.56 eV, which makes the least direct gap 0.73 eV, as in HSE06. The band gap in HSE06 is 0.67 eV, and without phonons nothing is absorbed between the two.", "The transition across r²SCAN+rVV10's least direct gap is weak: its Kane energy 2|p|²/m is 0.03 eV, as a mean over polarisations (0.04 across c and 0.00 along c). That is summed over the 2 transitions within about 0.03 eV of the lowest. No transition at that point up to 3.0 eV higher has a mean Kane energy of 1 eV.", "Some polarisation reaches 1 per μm at 0.73 eV, and at 1.14 eV all of them do, a spread of 0.41 eV. By axis, it is first reached at 0.73 eV across c and 1.14 eV along c.", "Up to 8 eV, the mean ε₂, smoothed by 0.1 eV, has peaks of 8.4 at 1.4 eV, 6.3 at 2.3 eV, 9.0 at 4.8 eV and 9.9 at 6.3 eV.", "Light of 589 nm lies above the direct gap, so the index there is the real part of a complex one, which we haven't tested and which can change fast with the wavelength. The mean index doesn't rise from 656 nm to 486, where it is 2.76 and 2.47, so it has no Abbe number.", "Sunlight (AM1.5G) offers 61.1 mA/cm² above the band gap of 0.67 eV, of which a film 500 nm thick on a mirror, with no reflection at its front, absorbs 57.2 by direct transitions. With only the radiative loss of a perfect absorber with that gap, a film's efficiency would be 20.9%. That is as uncertain as the absorption near the edge.", "The shift exceeds the gap that it corrects, so the strength of the absorption near the edge is uncertain. Where that absorption is strong, the index is uncertain too, even at long wavelengths. In a magnet one shift for all transitions is crude, and those within an ion's own shell, which colour many such crystals, are missing. Local fields would lower the index and the absorption most for light polarised perpendicular to its layers. In our tests on four layered semiconductors, that index less the one within the layers was 0.2 to 0.6 too high, so a large birefringence may be half the real one, and a small one many times too small or of the wrong sign. With At, spin–orbit coupling could lower the edge by anything from almost nothing to about 1.2 eV, and no value from this spectrum is corrected for that. If p, d or f levels of At form a band edge, spin–orbit coupling mixes them, which can brighten a weak or forbidden transition, though not one that parity forbids, and can shrink the spread between polarisations. r²SCAN+rVV10 misplaces the f levels of Ce, so the transitions from or to them are unreliable.", "The order of its spins splits polarisations that the given structure makes alike, so the spread of the onsets is unsure, and the birefringence may owe something to that order.", "The remaining notes are on the crystal's structure and ground state.", "Five compounds that might be among its lowest competing phases went uncalculated, so the energy above the hull may be too low.", "The magnetic order is undecided, since the states that were compared may fill their orbitals differently."]}, "run_times": {"this_property": ["HSE06 single point with band energies, 3 runs (10 atoms, 25 k-points, spin-polarised): from 18 min to 33 min (both of those: bands at 7 k-points) on 16 vCPUs (Intel Xeon), summing to 71 min.", "PBEsol+U single point, 2 runs (10 atoms, 10 k-points, spin-polarised): 41 s to 1.9 min each on 4 vCPUs (Intel Xeon).", "PBEsol+U search for the lowest filling of the orbitals (10 atoms, 10 k-points, spin-polarised, light settings): 89 s on 4 vCPUs (Intel Xeon).", "r²SCAN+rVV10 single point with independent-particle optics, 2 runs (10 atoms, 144 k-points, spin-polarised): 9.4 min (1 k-point for the optics, 63 empty bands) and 31 min (112 empty bands, k·p interpolation between the k-points) on 16 vCPUs (Intel Xeon).", "Together these used 30 vCPU-hours."]}}